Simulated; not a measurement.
{"material": "amorphous SiO₂/largely crystalline HfO₂ with an oxide layer of 75% Ti and 25% Mo", "family": "dipole layers between amorphous silica and largely crystalline hafnia", "design": {"dopant": "Ti", "codopant": "Mo", "share": 25}, "added_cations_1e14_per_cm2": {"Mo": 1.81, "Ti": 5.44}, "method": "Learned potentials made this structure. NEP89 quenched the two films, and PET-MAD relaxed them, and then, with every mass set to 25 u, melted the middle of the stack at 5000 K, held it at 3200 K for 4.5 ps, cooled it to 1400 K in 9 ps and then to 100 K, and relaxed it. r²SCAN at 500 eV (PAW, Γ point, dipole correction) then relaxed it for up to 12 steps, towards 0.12 eV/Å. Atoms tagged 0 stayed where the potentials put them, and those tagged 2 moved as one body. The undoped stacks' and crystalline oxides' values were calculated beforehand in the DFT code, with the same PAW files. A threshold shift is the vacuum step of a blank, which is the same stack with a layer of HfO₂, less this stack's.", "check_against_measurements": "This method missed its check: for six elements, differences between mean shifts were 0.32 V off, where 0.25 was allowed and predicting no change gives 0.44. That supports a large change's direction, and not its size. The other quantities are unchecked. No measured shift was compared for Mo. Measured with Ti alone, in other stacks: about +0.25 V for 1 nm of its oxide (Maeng et al., Applied Physics Letters 96, 082905, 2010).", "limits": "There is no silicon channel, gate metal or fixed charge, and the layer was put at the interface by hand. The potentials have no explicit long-range electrostatics. PET-MAD's energies favour large dipoles more than r²SCAN's do, so it probably exaggerates differences between layers. The slab's free faces can set its gap. The melt's height is fixed by an assumed volume for each oxide, which the added thickness mostly repeats.", "note": "This is one small glass. Its step scatters from glass to glass by 0.6 to 1.2 V, depending on the layer, so only the mean of many is a prediction. A state's shares are as the DFT code divides it among the atoms, and another division would give other shares.", "zero_of_the_shifts": "The blank only adds HfO₂ to HfO₂, which should shift nothing, yet its vacuum step lies 0.26 ± 0.05 V from that of the stack with no layer, for an unknown cause. So the zero of these shifts is unsure by about that much, and those from the blank were mostly more negative than the measured ones. This layer's mean shift is negative from the blank and positive from the stack with no layer, so the calculation doesn't show which way it moves a threshold.", "threshold_shift_of_all_cells_V": {"mean": -0.128, "standard_error": 0.061, "cells": 125, "mean_from_the_stack_with_no_layer": 0.131}, "r2SCAN": {"vacuum_step_hafnia_less_silica_eV": -1.277, "slab_gap_eV": 2.386, "highest_filled_state_shares": {"O": 0.95, "Si": 0.0, "Hf": 0.04, "Ti": 0.0, "Mo": 0.0}, "lowest_empty_state_shares": {"O": 0.32, "Si": 0.0, "Hf": 0.02, "Ti": 0.14, "Mo": 0.52}, "threshold_shift_V": 0.175, "largest_force_left_eV_per_angstrom": 0.121, "dopants": {"Mo": {"effective_coordination_number": 4.21, "oxygen_bond_angstrom": 1.791, "share_of_its_oxygens_on_Si": 0.0, "share_of_its_oxygens_on_Hf": 0.44}, "Ti": {"effective_coordination_number": 4.18, "oxygen_bond_angstrom": 1.848, "share_of_its_oxygens_on_Si": 0.4, "share_of_its_oxygens_on_Hf": 0.4}}, "Si_O_Si_bridges": 42, "oxygens_on_one_Si": 12, "O_O_bonds": 0}, "structure_from_the_learned_potentials": {"cell_angstrom": [10.5, 10.5, 29.0], "elements": "O Si O Si O O Si Si O Si O Si O O O O Si O O O O Si Si O O O Si O O O O O Si O O O O Si O O O O Si O O Si Si Si O O O Si O O Si O O O O O O Si Si O O O O O Si Si Si Si O O O O O Hf O Hf O Hf O O O O Hf O O O Hf O O O Hf Hf O O O O O Hf O O O Hf O O O O O Hf Hf Hf Hf Hf Hf O O Hf O O O O Hf Hf O Hf O O Hf O Hf O O O O Hf Hf Hf O O O O Ti O Ti O O Ti O Mo O O O O O O O O Ti O Mo O O O O Ti O Ti", "tags": "11000111100000111010100001100110101010001001010000001100100111111111110012121112111122121221121111122122122212211212212221221212222211112212121111111111111111111111111111", "positions_angstrom": [[3.137, 1.172, 15.355], [10.038, 2.558, 13.862], [5.775, 4.204, 5.31], [0.482, 7.724, 5.953], [7.397, 4.171, 7.32], [2.783, 3.527, 9.661], [5.498, 10.188, 10.668], [5.948, 7.805, 12.202], [5.155, 1.191, 11.031], [7.151, 4.893, 5.873], [1.87, 5.605, 8.189], [2.647, 4.184, 8.199], [4.549, 8.046, 6.211], [10.038, 4.964, 7.185], [6.737, 2.607, 9.334], [4.661, 7.254, 13.016], [6.556, 6.521, 9.495], [0.224, 9.252, 5.409], [7.787, 7.573, 9.279], [6.677, 8.81, 7.324], [8.26, 2.921, 11.259], [1.114, 0.074, 5.862], [10.056, 5.0, 5.554], [2.691, 8.866, 8.114], [0.391, 0.531, 7.23], [1.632, 4.971, 11.629], [2.922, 4.015, 11.176], [0.072, 7.45, 7.529], [1.223, 1.496, 5.08], [10.383, 6.086, 9.754], [5.005, 4.898, 16.523], [8.544, 4.627, 5.049], [2.827, 8.822, 9.721], [0.797, 4.043, 5.073], [10.263, 1.918, 12.332], [3.434, 2.932, 5.364], [6.778, 10.072, 9.673], [5.918, 7.465, 6.842], [4.088, 4.281, 7.464], [10.306, 6.548, 5.071], [5.833, 3.56, 11.642], [8.363, 1.619, 7.415], [0.286, 5.98, 8.209], [9.951, 8.643, 12.191], [2.669, 10.062, 5.915], [6.995, 3.609, 10.556], [9.507, 0.617, 8.037], [7.537, 9.067, 8.67], [5.611, 6.534, 8.134], [2.092, 7.518, 5.901], [8.942, 9.605, 8.142], [4.738, 3.371, 6.267], [10.482, 3.61, 10.329], [9.73, 1.214, 9.612], [7.131, 2.637, 7.804], [1.788, 3.089, 7.327], [9.593, 5.635, 12.114], [5.706, 2.26, 7.037], [6.842, 6.506, 5.905], [5.763, 7.169, 10.728], [4.17, 9.663, 9.96], [9.693, 2.285, 10.845], [4.912, 2.316, 12.124], [7.17, 5.106, 9.973], [3.332, 2.76, 12.115], [4.02, 5.148, 11.361], [5.854, 9.407, 12.04], [1.538, 9.351, 10.585], [1.071, 8.936, 12.11], [0.103, 5.077, 10.995], [1.808, 2.898, 5.689], [3.081, 8.616, 6.549], [7.236, 8.194, 18.248], [1.965, 8.924, 23.947], [0.218, 10.367, 18.404], [5.465, 8.922, 23.943], [8.999, 0.129, 20.328], [0.181, 6.656, 19.859], [9.028, 7.89, 20.035], [3.716, 2.525, 23.509], [2.012, 0.1, 20.256], [3.708, 1.558, 19.806], [5.484, 7.301, 15.505], [3.624, 5.365, 18.514], [3.718, 3.994, 22.118], [7.218, 3.993, 22.127], [5.534, 4.178, 18.563], [1.974, 6.482, 23.891], [3.713, 8.463, 18.37], [0.215, 3.997, 22.13], [7.215, 2.52, 23.514], [1.694, 7.947, 19.571], [5.381, 0.118, 20.118], [8.965, 6.48, 23.898], [3.626, 6.882, 19.779], [0.255, 1.438, 19.78], [7.362, 0.194, 18.385], [5.454, 7.828, 19.994], [1.871, 5.431, 20.302], [1.969, 3.673, 23.939], [7.219, 1.268, 21.927], [5.61, 9.354, 18.481], [3.724, 6.523, 21.933], [0.208, 1.271, 21.932], [0.18, 5.346, 18.324], [5.468, 5.112, 22.415], [0.213, 9.243, 22.133], [7.218, 6.521, 21.936], [8.962, 5.34, 20.309], [3.714, 9.243, 22.126], [8.963, 3.672, 23.947], [8.975, 4.037, 18.737], [1.895, 4.136, 18.489], [3.717, 7.774, 23.52], [1.498, 0.142, 14.996], [0.215, 7.776, 23.527], [8.965, 5.113, 22.423], [9.91, 7.887, 17.527], [5.467, 1.229, 23.879], [7.216, 7.773, 23.523], [3.714, 1.268, 21.927], [8.992, 2.618, 20.168], [7.218, 9.24, 22.129], [5.467, 6.479, 23.893], [8.888, 9.412, 18.713], [0.214, 2.525, 23.517], [7.276, 2.965, 18.325], [5.466, 10.356, 22.41], [0.218, 6.524, 21.941], [8.963, 8.924, 23.951], [1.964, 10.36, 22.416], [5.463, 3.671, 23.94], [7.191, 6.753, 19.783], [0.213, 1.567, 14.925], [0.368, 3.972, 14.036], [2.014, 2.682, 19.93], [1.964, 1.233, 23.884], [8.964, 10.36, 22.417], [7.207, 1.581, 19.832], [1.968, 5.113, 22.417], [5.915, 2.443, 16.051], [8.962, 1.23, 23.89], [1.658, 9.144, 16.518], [5.546, 5.346, 20.249], [3.196, 6.632, 12.005], [0.123, 2.836, 18.27], [4.382, 1.38, 16.613], [1.99, 4.011, 16.441], [1.352, 6.596, 15.713], [2.102, 9.53, 18.46], [8.455, 2.708, 14.227], [0.122, 7.926, 15.922], [1.616, 10.045, 13.146], [10.178, 9.407, 15.075], [9.522, 6.988, 14.725], [1.67, 7.504, 12.631], [3.292, 5.369, 14.216], [5.489, 1.908, 13.555], [3.188, 0.484, 18.113], [3.987, 2.776, 18.038], [6.656, 2.911, 14.537], [7.301, 5.403, 18.303], [4.999, 5.757, 15.025], [3.085, 7.363, 10.364], [5.453, 2.679, 20.059], [6.309, 4.758, 14.218], [7.358, 7.397, 12.86], [9.136, 7.197, 12.934], [5.237, 10.347, 16.772], [1.651, 4.875, 15.006]]}, "structure_after_r2SCAN": {"cell_angstrom": [10.5, 10.5, 29.0], "elements": "O Si O Si O O Si Si O Si O Si O O O O Si O O O O Si Si O O O Si O O O O O Si O O O O Si O O O O Si O O Si Si Si O O O Si O O Si O O O O O O Si Si O O O O O Si Si Si Si O O O O O Hf O Hf O Hf O O O O Hf O O O Hf O O O Hf Hf O O O O O Hf O O O Hf O O O O O Hf Hf Hf Hf Hf Hf O O Hf O O O O Hf Hf O Hf O O Hf O Hf O O O O Hf Hf Hf O O O O Ti O Ti O O Ti O Mo O O O O O O O O Ti O Mo O O O O Ti O Ti", "tags": "11000111100000111010100001100110101010001001010000001100100111111111110012121112111122121221121111122122122212211212212221221212222211112212121111111111111111111111111111", "positions_angstrom": [[3.042, 0.743, 15.626], [9.983, 2.288, 13.892], [5.775, 4.204, 5.31], [0.482, 7.724, 5.953], [7.397, 4.171, 7.32], [2.873, 3.651, 9.702], [5.503, 10.153, 10.61], [5.9, 7.837, 12.206], [5.016, 1.138, 10.878], [7.151, 4.893, 5.873], [1.87, 5.605, 8.189], [2.647, 4.184, 8.199], [4.549, 8.046, 6.211], [10.038, 4.964, 7.185], [6.758, 2.595, 9.334], [4.488, 7.564, 12.948], [6.51, 6.512, 9.529], [0.224, 9.252, 5.409], [7.726, 7.595, 9.35], [6.677, 8.81, 7.324], [8.232, 2.897, 11.298], [1.114, 0.074, 5.862], [10.056, 5.0, 5.554], [2.691, 8.866, 8.114], [0.391, 0.531, 7.23], [1.552, 4.901, 11.648], [2.885, 4.013, 11.269], [0.072, 7.45, 7.529], [1.223, 1.496, 5.08], [10.353, 6.04, 9.747], [4.928, 4.337, 16.889], [8.544, 4.627, 5.049], [2.811, 8.713, 9.713], [0.797, 4.043, 5.073], [10.226, 1.788, 12.324], [3.434, 2.932, 5.364], [6.752, 10.134, 9.578], [5.918, 7.465, 6.842], [4.088, 4.281, 7.464], [10.306, 6.548, 5.071], [5.764, 3.457, 11.617], [8.363, 1.619, 7.415], [0.286, 5.98, 8.209], [9.908, 8.544, 12.186], [2.669, 10.062, 5.915], [6.967, 3.579, 10.578], [9.507, 0.617, 8.037], [7.537, 9.067, 8.67], [5.611, 6.534, 8.134], [2.092, 7.518, 5.901], [8.942, 9.605, 8.142], [4.738, 3.371, 6.267], [10.434, 3.55, 10.323], [9.705, 1.173, 9.619], [7.131, 2.637, 7.804], [1.788, 3.089, 7.327], [9.521, 5.555, 12.099], [5.706, 2.26, 7.037], [6.842, 6.506, 5.905], [5.669, 7.092, 10.772], [4.205, 9.44, 10.025], [9.652, 2.232, 10.859], [4.83, 2.203, 12.044], [7.116, 5.089, 10.009], [3.264, 2.673, 12.099], [3.965, 5.106, 11.73], [6.042, 9.431, 11.956], [1.556, 9.262, 10.619], [1.026, 8.841, 12.129], [0.053, 5.022, 10.988], [1.808, 2.898, 5.689], [3.081, 8.616, 6.549], [6.828, 7.756, 18.591], [1.619, 8.477, 24.267], [-0.096, 9.916, 18.71], [5.119, 8.475, 24.263], [8.655, -0.326, 20.612], [-0.162, 6.216, 20.217], [8.72, 7.449, 20.222], [3.37, 2.077, 23.829], [1.672, -0.343, 20.551], [3.439, 1.072, 20.098], [5.312, 6.709, 15.551], [3.289, 4.768, 18.807], [3.372, 3.547, 22.438], [6.871, 3.546, 22.448], [5.217, 3.688, 18.928], [1.628, 6.034, 24.212], [3.358, 7.826, 18.615], [-0.132, 3.55, 22.451], [6.868, 2.073, 23.834], [1.336, 7.494, 19.858], [5.071, -0.338, 20.476], [8.618, 6.033, 24.219], [3.319, 6.325, 20.076], [-0.075, 0.966, 20.082], [6.982, -0.241, 18.69], [5.075, 7.392, 20.338], [1.53, 4.97, 20.599], [1.622, 3.226, 24.259], [6.873, 0.82, 22.248], [5.168, 8.892, 18.806], [3.377, 6.075, 22.253], [-0.139, 0.824, 22.253], [-0.219, 4.961, 18.628], [5.122, 4.664, 22.736], [-0.134, 8.795, 22.454], [6.872, 6.073, 22.257], [8.626, 4.906, 20.648], [3.368, 8.795, 22.447], [8.617, 3.224, 24.267], [8.603, 3.59, 19.078], [1.442, 3.736, 18.766], [3.37, 7.326, 23.84], [1.396, -0.19, 15.092], [-0.131, 7.328, 23.847], [8.619, 4.665, 22.743], [9.381, 7.701, 17.437], [5.12, 0.781, 24.199], [6.869, 7.325, 23.843], [3.368, 0.82, 22.248], [8.654, 2.173, 20.496], [6.871, 8.792, 22.449], [5.12, 6.031, 24.213], [8.508, 8.988, 18.933], [-0.133, 2.077, 23.837], [6.935, 2.492, 18.644], [5.12, 9.909, 22.73], [-0.129, 6.076, 22.262], [8.617, 8.476, 24.271], [1.617, 9.912, 22.736], [5.116, 3.223, 24.26], [6.835, 6.34, 20.111], [0.201, 1.292, 14.931], [0.23, 3.732, 14.166], [1.744, 2.208, 20.082], [1.617, 0.785, 24.204], [8.617, 9.913, 22.737], [6.874, 1.115, 20.163], [1.622, 4.666, 22.737], [5.889, 1.759, 16.051], [8.615, 0.782, 24.21], [1.362, 8.812, 16.75], [5.141, 4.944, 20.574], [3.192, 6.715, 11.959], [-0.249, 2.402, 18.586], [4.383, 0.834, 16.802], [1.65, 3.608, 16.735], [1.058, 6.224, 15.974], [1.796, 9.039, 18.76], [8.396, 2.306, 14.247], [-0.094, 7.662, 16.014], [1.596, 9.913, 13.194], [10.157, 9.092, 14.989], [9.39, 6.752, 14.7], [1.621, 7.397, 12.632], [3.176, 4.887, 14.615], [5.388, 1.618, 13.425], [3.105, -0.192, 18.504], [4.0, 2.074, 18.252], [6.585, 2.366, 14.566], [6.947, 4.949, 18.688], [4.875, 5.103, 15.34], [2.981, 7.191, 10.229], [5.125, 2.253, 20.468], [6.169, 4.197, 14.428], [7.25, 7.286, 12.896], [9.05, 7.105, 12.94], [5.035, 9.709, 16.964], [1.449, 4.532, 15.29]]}, "run_times": ["melt and quench of 2 cells with the learned potential PET-MAD, 64 runs (170 atoms): 2,052 to 5,872 s each on 4 vCPUs (AMD EPYC, Intel Xeon).", "r²SCAN relaxation, 127 runs (170 atoms): 117 to 719 s each on 16 vCPUs (AMD EPYC, Intel Xeon).", "HSE06 single point, 4 runs (170 atoms): 478 to 1,026 s each on 16 vCPUs (AMD EPYC, Intel Xeon)."]}